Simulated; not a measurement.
{"formula": "Ca2Pt4P3", "space_group": "I-4m2", "property": "surface energy and work function", "of": {"face": "(1 0 1)", "terminations": ["Ca, with Pt at 0.52 Å, Ca at 1.04 Å and P at 1.52 Å beneath it as cut", "Pt, with P at 0.48 Å, Pt at 0.78 Å, P at 1.08 Å, Pt at 1.56 Å and P at 1.78 Å beneath it as cut"]}, "method": {"name": "r²SCAN on a slab", "program": "dft", "known_error": "In our r²SCAN tests, work functions were 0.2 eV too low on average and up to 0.7 (37 faces of 16 crystals), and five elements' mean surface energies within 21% of measurement; compounds' are untested."}, "notes": ["The surface stress is rough: in our test on one face of a metal, it went from 0.8 to 1.9 N/m with the mesh and the thickness.", "The cut breaks 15.0 Ca–Pt (3.16 to 3.20 Å), 12.5 Ca–P (3.08 to 3.09 Å), 7.5 Pt–P (2.31 to 2.49 Å) and 5.0 Pt–Pt (2.90 Å) bonds per nm², for the two new faces together.", "The slab's two sides differ, so its energy and stress are their means, and any pair of numbers is in the order of the terminations.", "The slab is bare and stoichiometric. A learned potential (PET-OMat) chose its cut and starting positions, from which r²SCAN relaxed it, with its middle held. A reconstruction may have been missed, and no other thickness was tried.", "The values leave out spin–orbit coupling."], "values": {"mean_surface_energy_J_per_m2": 1.25, "work_function_eV": [3.24, 5.12], "mean_tensile_surface_stress_averaged_over_directions_N_per_m": 1.1, "outer_atoms_move_out_from_slab_middle_A": [{"Ca": -0.11}, {"Pt": -0.31}]}, "structure": {"cell": {"a": 4.106, "c": 19.044}, "sites": [["Ca", "4e", 0, 0, 0.1292], ["Pt", "4e", 0, 0, 0.306], ["Pt", "4f", 0, 0.5, 0.5], ["P", "2c", 0, 0.5, 0.25], ["P", "4e", 0, 0, 0.4258]], "relaxed_in": "r²SCAN", "starting_structure": "a calculated one, made by putting other elements into a structure from the Materials Project or the Crystallography Open Database and relaxing it with the learned potential PET-OMat", "slab": {"atoms": 27, "thickness_A": 12.0, "surface_cell": {"a": 4.11, "b": 9.96, "gamma": 101.9}}}, "ground_state": {"method": "r²SCAN", "program": "dft", "energy_above_hull_meV_per_atom": 12, "magnetic_order": "none"}, "notes_on_the_results": {"notes": ["Another cut of this face gives 1.26 J/m², as the mean of its two sides."]}, "run_times": {"this_property": ["The learned potential PET-OMat, first guess at the structure, which DFT may not use (9 atoms): 8 s on 4 vCPUs (AMD EPYC).", "The learned potential PET-OMat, screening and relaxations of candidate slabs, 3 runs (at most 112 atoms): from 48 s (1 face) to 3.1 min (12 faces) on 16 vCPUs (AMD EPYC), summing to 4.8 min.", "r²SCAN relaxation in a fixed cell, 4 runs (cell with vacuum): from 1.7 min (27 atoms, 36 k-points, 7 steps) to 7.5 min (45 atoms, 28 k-points, 6 steps) on 16 vCPUs (Intel Xeon), summing to 14 min.", "r²SCAN single point, 8 runs: from 54 s (9 atoms, 1,428 k-points) to 3.3 min (54 atoms, 42 k-points, cell with vacuum) on 16 vCPUs (Intel Xeon), summing to 16 min.", "Together these used 9.3 vCPU-hours.", "These runs were for 4 cuts of its faces together."]}}